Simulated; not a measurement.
{"property": "formation energy and charge levels of a defect in a 2D semiconductor or insulator", "host": "monolayer MoTe₂ (2H)", "formula": "MoTe2", "defect": "W on a site of Mo beside a vacancy on a site of Te", "symbol": "W_Mo–v_Te", "series": ["Atoms on a site of Mo, beside a vacancy on a site of Te, in monolayer MoTe₂, with what is put in changing", "Monolayers with W on the site of a cation beside a vacancy on the site of an anion, with the host changing"], "method": "Plane-wave PAW DFT in our DFT code, on a free-standing monolayer that repeats only in its plane, with no symmetry and no vibrations. r²SCAN+rVV10 made 108 rough relaxations in a cell of 36 sites at one k-point, from different sites, remade bonds, random moves and net spins, and from the lowest neutral shapes among 120 relaxations in the learned potential PET-MAD and in another. r²SCAN+rVV10 relaxed the lowest few at each charge in the main cell of 108 sites at Γ, and HSE06, which has no dispersion here, relaxed the lowest few of those, and each charge's shape at the next. r²SCAN+rVV10 also tried HSE06's lowest. rev-vdW-DF2 relaxed only r²SCAN+rVV10's lowest, or failing that HSE06's. Each of these three functionals has its own lattice, which is held. Forces were brought under 0.025 eV/Å. The charges from −2 to +2 were tried. The screened hybrid is a single point on HSE06's structure. It is r²SCAN with a share of exact exchange that follows the sheet's calculated screening, from 5% at short range to 100% at long range. Spin–orbit coupling is only in the values that name it, which are single points with any moment along the normal. Each listed charge's lowest state in the main cell was tested by our DFT code's search for lower electronic states. A charged cell is corrected to a lone defect by our own form of the dielectric-slab correction (after Komsa and others, Phys. Rev. X 4, 031044), with r²SCAN+rVV10's static polarisabilities and the far atoms' potentials.", "lab_check_and_known_error": "This kind missed its lab check for levels, sites and ionisation energies, and passed it for the type of doping. The levels were measured by tunnelling in Mo and W dichalcogenides on substrates, while these sheets are free, and are themselves uncertain by 0.1 to 0.35 eV. With spin–orbit shifts added, HSE06's one-electron levels missed 21 measured depths by 0.30 eV on average (14% of the gap, against a mark of 10%), mostly by being shallower, and ordered 87% of clearly different pairs rightly. Its charge transition levels missed 12 by 0.29 eV (15%), the screened hybrid's by 0.27 (14%), and both ordered only 55% rightly. HSE06 had the measured type of doping in 24 of 26 cases, and the site, shape or spin in 10 of 14, some of them measured on thicker crystals, and two hosts' ionisation energies missed by 3% on average. Before doubtful measurements were set aside those were 25 of 29, 10 of 15 and, for three hosts, 6%. No formation energy was checked against a measurement. In r²SCAN+rVV10, and mostly in Mo and W dichalcogenides, a cell about twice as large moved formation energies and levels by 0.02 eV on average (under 1% of the mean energy or gap), though a shallow carrier's can move by 0.2. In that functional VASP repeated 49 formation energies to 0.02 eV on average (0.7% of their mean size), and 99 levels to under 0.01 eV (0.3% of the gap). In 59 cases from across this kind, a search with three times the starts found an HSE06 state that was over 0.1 eV lower (4% of a typical gap) at 10 of 195 charges, by up to 0.85 eV, though at none in a Mo or W dichalcogenide.", "definitions": "A defect counts as named while its guests stay near their sites and no other atom leaves its own by most of a bond. Other defects of the same atoms, such as swaps, weren't searched in full. Charge transition levels are thermodynamic, between the lowest shapes and spins found at each charge, and include the weakly screened energy of charging a sheet in vacuum. Of the band gaps, only the screened hybrid's and G₀W₀'s have that energy too, so a level just beyond another method's edge (a negative depth) can be inside a free sheet's gap. The screened hybrid's depths can be a few tenths of an eV too large, as its gap is mostly wider than G₀W₀'s and lacks spin–orbit coupling. A substrate or a dielectric would narrow the gap, and make donors and acceptors shallower. A carrier spreads over the cell if its mean weight on the outer half of the atoms is over 60% of that on all. A charge that is only such a carrier isn't counted, and a method that doesn't hold a charge has no value for its levels. A defect that is positive at mid-gap acts as a donor, and one that is negative as an acceptor, while a neutral one may still be a deep trap. There two charges are given where a level lies within 0.1 eV, and a neutral defect's spread carrier counts as given up. The screening length is 2π times the in-plane polarisability. One-electron levels are Kohn–Sham eigenvalues above that method's valence band, aligned by the far atoms with no charge correction. They're among the ten bands on either side of the last filled one, less those that spread over the cell. Without spin or spin–orbit coupling each holds two electrons. HSE06's solid reservoirs have r²SCAN+rVV10's cells, which are scaled to its own minimum unless they hold layers, chains or molecules. In a limit that is rich in one of the host's elements, the monolayer sets the other's, and no further compound is considered. A method in which the monolayer is unstable against its elements has no such limits. Heights count from the bent sheet, and nearest atoms are in Å from the defect's middle, with z along the normal. Moments are Hirshfeld's. A small v is a vacancy.", "notes": ["W_Mo–v_Te(+1) has opposed moments in HSE06, which favours them, so it may be a broken-symmetry stand-in for the true spin state. Its largest moment is 1.3 μB there, and 1.1 in r²SCAN+rVV10.", "In HSE06 the level to the charge +2 lies well inside the valence band, and isn't listed.", "In HSE06 the level to the charge -2 lies well inside the conduction band, and isn't listed."], "host_values": {"lattice_constants_Å": {"HSE06": [3.512], "r²SCAN+rVV10": [3.54], "rev-vdW-DF2": [3.538]}, "bonds_in_HSE06_Å": {"Mo–Te": [2.7]}, "band_gap_eV": {"HSE06": 1.57, "screened hybrid": 1.9, "r²SCAN+rVV10": 1.17, "rev-vdW-DF2": 1.11, "r²SCAN+rVV10 with spin–orbit coupling": 1.04, "G₀W₀ from r²SCAN, on HSE06's structure": 1.67}, "valence_band_from_the_vacuum_eV": {"HSE06": -5.22, "screened hybrid": -5.4, "r²SCAN+rVV10": -5.08, "rev-vdW-DF2": -5.08, "r²SCAN+rVV10 with spin–orbit coupling": -4.95}, "static_screening_length_in_r²SCAN+rVV10_Å": 67.6, "carriers_trapped_by_the_perfect_sheet": {"about": "In the same cells and methods, the sheet with no defect was searched for a pair of holes or of electrons that traps itself, from joined atoms and broken bonds, and in HSE06 for a single carrier, from a few distortions. A positive depth means that they are lower trapped than in the band, and a negative one that the state is metastable. No barrier to trapping was calculated, and none of this was checked against a measurement.", "states": [{"carriers": "an electron", "structure_in_HSE06": "No bond is made or broken. The largest moment is 0.78 μB, on Mo.", "transition": "(0/-1)", "below_the_conduction_band_eV": {"HSE06": -0.06, "screened hybrid": 0.02}}, {"carriers": "two electrons", "structure_in_HSE06": "No bond is made or broken. The largest moment is 0.80 μB, on Mo.", "transition": "(0/-2)", "below_the_conduction_band_eV": {"HSE06": -0.33, "screened hybrid": -0.24}}]}, "formation_energy_eV_per_formula_unit": {"HSE06": -1.0, "r²SCAN+rVV10": -0.66, "rev-vdW-DF2": -0.53}}, "formation_energy_when_neutral_eV": {"from bcc W, bcc Mo and solid Te (P3_121)": {"HSE06": 3.19, "r²SCAN+rVV10": 3.21, "rev-vdW-DF2": 2.94}, "on the two limits": "They are lower bounds, since a guest's own compounds with the host's elements may form first, which can raise them by several eV.", "Mo-rich, with W from bcc W": {"HSE06": 2.69, "r²SCAN+rVV10": 2.88, "rev-vdW-DF2": 2.67}, "Te-rich, with W from bcc W": {"HSE06": 2.19, "r²SCAN+rVV10": 2.55, "rev-vdW-DF2": 2.41}}, "energy_to_part_it_into_its_two_neutral_defects_eV": {"HSE06": 0.05, "r²SCAN+rVV10": 0.04, "rev-vdW-DF2": 0.05}, "charge_with_the_Fermi_level_at_mid_gap": {"HSE06": "0", "screened hybrid": "0", "r²SCAN+rVV10": "0", "rev-vdW-DF2": "0"}, "charges_stable_within_the_gap": {"HSE06": [0, -1], "screened hybrid": [0, -1]}, "charge_transition_levels": [{"transition": "(+1/0)", "caution": "Some of these results are doubtful; see the notes after them.", "from_the_vacuum_eV": {"HSE06": -5.48, "screened hybrid": -5.69, "r²SCAN+rVV10": -5.54, "rev-vdW-DF2": -5.92, "r²SCAN+rVV10 with spin–orbit coupling": -5.5}, "above_the_valence_band_eV": {"HSE06": -0.27, "screened hybrid": -0.29, "r²SCAN+rVV10": -0.46, "rev-vdW-DF2": -0.84, "r²SCAN+rVV10 with spin–orbit coupling": -0.55}, "below_the_conduction_band_eV": {"HSE06": 1.84, "screened hybrid": 2.19, "r²SCAN+rVV10": 1.64, "rev-vdW-DF2": 1.95, "r²SCAN+rVV10 with spin–orbit coupling": 1.59}, "notes_on_the_results": {"caution": ["At the charge +1 the carrier is lower when spread over the cell in HSE06 and r²SCAN+rVV10, where a higher state that holds it is counted."]}}, {"transition": "(0/-1)", "from_the_vacuum_eV": {"HSE06": -4.12, "screened hybrid": -4.06, "r²SCAN+rVV10": -4.09, "rev-vdW-DF2": -4.02, "r²SCAN+rVV10 with spin–orbit coupling": -4.06}, "above_the_valence_band_eV": {"HSE06": 1.1, "screened hybrid": 1.34, "r²SCAN+rVV10": 0.99, "rev-vdW-DF2": 1.06, "r²SCAN+rVV10 with spin–orbit coupling": 0.88}, "below_the_conduction_band_eV": {"HSE06": 0.47, "screened hybrid": 0.56, "r²SCAN+rVV10": 0.19, "rev-vdW-DF2": 0.05, "r²SCAN+rVV10 with spin–orbit coupling": 0.16}}], "agreement_of_the_methods": "HSE06, r²SCAN+rVV10 and rev-vdW-DF2 agree on the sign of the formation energy from the elements, and span 0.27 eV, or 8% of the largest. HSE06, screened hybrid, r²SCAN+rVV10 and rev-vdW-DF2 agree on its charge at mid-gap. From the vacuum, the 4 functionals' (+1/0) levels span 0.44 eV, or 28% of HSE06's gap. From the vacuum, the 4 functionals' (0/-1) levels span 0.10 eV, or 6% of HSE06's gap.", "states": [{"charge": 1, "method": "HSE06", "net_spin_μB": 3, "structure": "One Te lies in the sheet's middle plane, with 2 Mo at 2.61 Å and 1 W at 2.95 Å. One W lies in the sheet's middle plane, in a hollow, with 2 Mo at 2.66 Å and 7 Te at 2.71 (×4), 2.93 (×2) and 2.95 Å. A site of Mo is empty, and around it Te–Te is 3.63 (×2) and 3.94 (×2) Å, against 3.51 and 3.57 Å in the perfect sheet. A site of Te is empty, and around it Mo–Mo is 4.13 Å, against 3.51 Å in the perfect sheet. A site of Te is empty, and around it Mo–Mo is 4.13 Å, against 3.51 Å in the perfect sheet.", "largest_moments_μB": ["Mo 1.27", "Mo 1.26", "Mo -0.37", "Mo 0.25", "Mo 0.25", "Mo 0.14", "Mo 0.14"], "Bader_charges_e": ["Te -0.39", "W +0.74"], "one_electron_levels_in_the_gap_eV": {"HSE06": ["1.20: up, empty, 61% on Mo, 29% on Te, 10% on W", "1.31 (×2): up, empty, 55% on Mo, 44% on Te", "1.54 (×2): up, empty, 49% on Mo, 36% on Te, 15% on W", "0.71: down, empty, 67% on Mo, 31% on Te", "0.95: down, empty, 66% on Mo, 32% on Te", "1.35: down, empty, 63% on Mo, 28% on Te, 9% on W", "1.53 (×2): down, empty, 55% on Mo, 30% on Te, 14% on W"], "r²SCAN+rVV10 with spin–orbit coupling": ["0.28: empty", "0.47: empty", "0.78: empty", "0.84: empty", "0.89: empty", "0.92 (×2): empty", "1.02 (×2): empty"]}, "charge_correction_eV": 0.65, "nearest_atoms": ["Te 0.00 0.70 0.00", "W 0.00 -2.25 0.00", "Mo 2.06 2.30 0.00", "Mo -2.06 2.30 0.00", "Mo 2.10 -3.87 0.00", "Mo -2.10 -3.87 0.00", "Te 1.97 -1.82 1.82", "Te 1.97 -1.82 -1.81", "Te -1.97 -1.82 1.82", "Te -1.97 -1.82 -1.81", "Te 0.00 -4.65 1.68", "Te 0.00 -4.65 -1.68", "Te -1.77 4.17 -1.87", "Te 1.77 4.17 -1.87", "Te -1.77 4.17 1.87", "Te 1.77 4.17 1.87", "Te 3.61 1.16 1.87", "Te 3.61 1.16 -1.86", "Te -3.61 1.16 1.87", "Te -3.61 1.16 -1.86", "Mo 3.73 -0.78 0.00", "Mo -3.73 -0.78 0.00"], "next_states_found": [{"higher_by_eV": {"HSE06": 0.07}, "net_spin_μB": 1, "structure": "One Te lies 1.25 Å sideways from a site of Mo, with 2 Mo at 2.55 Å and 1 W at 2.79 Å. From it, that site's other neighbours are 4 Te at 3.55 Å. One W lies in the sheet's middle plane, in a hollow, with 2 Mo at 2.64 Å and 7 Te at 2.73 (×4), 2.79 and 2.90 (×2) Å. A site of Te is empty, and around it Mo–Mo is 2.93 Å, against 3.51 Å in the perfect sheet. A site of Te is empty, and around it Mo–Mo is 2.93 Å, against 3.51 Å in the perfect sheet. Of the host's atoms, these have drawn together: Mo–Mo from 3.51 to 2.93 Å, Mo–Mo from 3.51 to 3.10 Å and Mo–Mo from 3.51 to 3.14 Å."}, {"higher_by_eV": {"HSE06": 0.11}, "net_spin_μB": 1, "structure": "One Te lies in the sheet's middle plane, with 2 Mo at 2.62 Å and 1 W at 2.97 Å. One W lies 1.39 Å sideways from a site of Mo, with 2 Mo at 2.66 Å and 7 Te at 2.71 (×4), 2.94 (×2) and 2.97 Å. A site of Te is empty, and around it Mo–Mo is 4.19 Å, against 3.51 Å in the perfect sheet. A site of Te is empty, and around it Mo–Mo is 4.19 Å, against 3.51 Å in the perfect sheet. Its moments are opposed (a broken-symmetry state), so this isn't a true gap between multiplets."}]}, {"charge": 0, "method": "HSE06", "net_spin_μB": 0, "structure": "One W lies 0.08 Å along the normal and 0.21 Å sideways from a site of Mo, with 5 Te at 2.67, 2.70 (×2) and 2.72 (×2) Å and 6 Mo at 3.15 (×2), 3.48 (×2) and 3.67 (×2) Å. A site of Te is empty, and around it Mo–Mo is 3.18 Å, against 3.51 Å in the perfect sheet. The two sites are 2.71 Å apart.", "Bader_charges_e": ["W +0.59"], "one_electron_levels_in_the_gap_eV": {"HSE06": ["1.36: empty, 66% on Mo, 28% on Te, 5% on W", "1.47: empty, 47% on Mo, 32% on Te, 21% on W"], "r²SCAN+rVV10 with spin–orbit coupling": ["0.84 (×2): empty", "0.98 (×2): empty"]}, "nearest_atoms": ["W 0.00 -0.91 -0.16", "Te 1.68 -2.00 1.68", "Te -1.68 -2.00 1.68", "Mo -1.59 1.81 -0.16", "Mo 1.59 1.81 -0.16", "Te 0.00 0.92 -2.11", "Te 1.72 -2.12 -1.86", "Te -1.72 -2.12 -1.86", "Te -1.68 3.81 1.69", "Te 1.69 3.81 1.69", "Te 3.37 0.91 1.69", "Te -3.37 0.91 1.69", "Mo -1.73 -4.13 -0.03", "Mo 1.73 -4.14 -0.03", "Mo -3.48 -1.08 -0.09", "Mo 3.48 -1.08 -0.09"], "next_states_found": [{"higher_by_eV": {"HSE06": 0.51}, "net_spin_μB": 2, "structure": "One Te lies in the sheet's middle plane, with 2 Mo at 2.59 and 2.62 Å and 1 W at 2.92 Å. One W lies in the sheet's middle plane, in a hollow, with 2 Mo at 2.66 Å and 7 Te at 2.71 (×4) and 2.93 (×3) Å. A site of Mo is empty, and around it Te–Te is 3.61, 3.64 and 3.92 (×2) Å, against 3.51 and 3.57 Å in the perfect sheet. A site of Te is empty, and around it Mo–Mo is 4.08 Å, against 3.51 Å in the perfect sheet. A site of Te is empty, and around it Mo–Mo is 4.08 Å, against 3.51 Å in the perfect sheet. Its moments are opposed (a broken-symmetry state), so this isn't a true gap between multiplets."}]}, {"charge": -1, "method": "HSE06", "net_spin_μB": 1, "structure": "One W lies 0.06 Å along the normal and 0.22 Å sideways from a site of Mo, with 5 Te at 2.68 and 2.71 (×4) Å and 6 Mo at 3.18 (×2), 3.51 (×2) and 3.67 (×2) Å. A site of Te is empty, and around it Mo–Mo is 3.41 Å, against 3.51 Å in the perfect sheet. The two sites are 2.71 Å apart.", "largest_moments_μB": ["Mo 0.80", "Mo 0.80", "W -0.30", "Mo -0.26"], "Bader_charges_e": ["W +0.59"], "one_electron_levels_in_the_gap_eV": {"HSE06": ["0.37: up, filled, 66% on Mo, 31% on Te"], "r²SCAN+rVV10 with spin–orbit coupling": ["0.44: filled"]}, "charge_correction_eV": 0.65, "nearest_atoms": ["W 0.00 -0.90 -0.15", "Te -1.69 -1.99 1.69", "Te 1.69 -1.99 1.69", "Te 0.00 0.94 -2.09", "Te 1.72 -2.12 -1.85", "Te -1.72 -2.12 -1.85", "Mo 1.70 1.78 -0.19", "Mo -1.70 1.79 -0.19", "Te -1.70 3.79 1.66", "Te 1.70 3.79 1.66", "Te 3.40 0.89 1.71", "Te -3.40 0.89 1.71", "Mo 1.73 -4.14 -0.03", "Mo -1.73 -4.14 -0.03", "Mo 3.50 -1.10 -0.09", "Mo -3.50 -1.10 -0.09"]}], "lowest_neutral_shapes_of_the_search": [{"method": "r²SCAN+rVV10, roughly, in the small cell", "above_the_lowest_eV": 0.0, "net_spin_μB": 0, "structure": "One W lies 0.06 Å along the normal and 0.20 Å sideways from a site of Mo, with 5 Te at 2.68, 2.71 (×2) and 2.74 (×2) Å and 6 Mo at 3.20 (×2), 3.50, 3.53 and 3.70 (×2) Å. A site of Te is empty, and around it Mo–Mo is 3.23 Å, against 3.54 Å in the perfect sheet. The two sites are 2.71 Å apart."}, {"method": "r²SCAN+rVV10, roughly, in the small cell", "above_the_lowest_eV": 0.4, "net_spin_μB": 2, "structure": "One Te lies 1.78 Å inwards and 0.07 Å sideways from a site of Te, with 2 Mo at 2.58 and 2.61 Å and 1 W at 2.59 Å. One W lies 0.58 Å sideways from a site of Mo, with 5 Te at 2.59 and 2.67 (×4) Å and 4 Mo at 3.07, 3.12, 3.41 and 3.44 Å. A site of Te is empty, and around it Mo–Mo is 4.47 Å, against 3.54 Å in the perfect sheet. Of the host's atoms, these have drawn together: Mo–Mo from 3.54 to 3.08 Å, Mo–Mo from 3.54 to 3.12 Å, Mo–Mo from 3.54 to 3.17 Å and Mo–Mo from 3.54 to 3.18 Å."}, {"method": "r²SCAN+rVV10, roughly, in the small cell", "above_the_lowest_eV": 0.44, "net_spin_μB": 2, "structure": "One Te lies in the sheet's middle plane, with 2 Mo at 2.60 Å and 1 W at 2.95 Å. One W lies in the sheet's middle plane, in a hollow, with 2 Mo at 2.65 and 2.67 Å and 7 Te at 2.71 (×4), 2.95 and 2.98 (×2) Å. A site of Mo is empty, and around it Te–Te is 3.66, 3.72 and 3.87 (×2) Å, against 3.54 and 3.59 Å in the perfect sheet. A site of Te is empty, and around it Mo–Mo is 3.95 Å, against 3.54 Å in the perfect sheet. A site of Te is empty, and around it Mo–Mo is 3.95 Å, against 3.54 Å in the perfect sheet."}, {"method": "r²SCAN+rVV10, roughly, in the small cell", "above_the_lowest_eV": 0.54, "net_spin_μB": 2, "structure": "One W lies 0.06 Å along the normal from a site of Mo, with 5 Te at 2.67, 2.69 (×2) and 2.71 (×2) Å and 6 Mo at 3.47, 3.49, 3.53 and 3.55 (×3) Å. A site of Te is empty, and around it Mo–Mo is 3.73 Å, against 3.54 Å in the perfect sheet. The two sites are 2.72 Å apart."}], "run_times": ["r²SCAN+rVV10 single point in our DFT code (36 atoms): 14 s on 4 vCPUs (AMD EPYC).", "r²SCAN+rVV10 rough relaxations of the search, up to eight in turn, in our DFT code, 25 runs (35 atoms): 45 to 1,631 s each on 4 vCPUs (AMD EPYC, Intel Xeon).", "relaxations with a learned potential, and not DFT (35 atoms): 8 s on one shared H100.", "relaxations with the learned potential PET-MAD, and not DFT (35 atoms): 57 s on 16 vCPUs (AMD EPYC).", "r²SCAN+rVV10 single point in our DFT code, 7 runs (107 to 108 atoms): 43 to 260 s each on 16 vCPUs (AMD EPYC, Intel Xeon).", "r²SCAN+rVV10 relaxation in our DFT code, 19 runs (107 atoms): 75 to 492 s each on 16 vCPUs (AMD EPYC, Intel Xeon).", "HSE06 single point in our DFT code (108 atoms): 14 s on one H100.", "HSE06 relaxation in our DFT code, 3 runs (107 atoms): 265 to 1,234 s each on 16 vCPUs (AMD EPYC, Intel Xeon).", "HSE06 relaxation in our DFT code, 13 runs (107 atoms): 11 to 29 s each on one H200.", "HSE06 search for a lower electronic state in our DFT code, 3 runs (107 atoms): 1,383 to 9,091 s each on 32 vCPUs (AMD EPYC, Intel Xeon).", "r²SCAN+rVV10 search for a lower electronic state in our DFT code, 6 runs (107 atoms): 317 to 1,285 s each on 16 vCPUs (AMD EPYC, Intel Xeon).", "screened hybrid single point in our DFT code (108 atoms): 31 s on one H200.", "screened hybrid single point with a search for a lower electronic state in our DFT code (107 atoms): 3,689 s on 32 vCPUs (Intel Xeon).", "rev-vdW-DF2 single point in our DFT code (108 atoms): 26 s on 16 vCPUs (AMD EPYC).", "rev-vdW-DF2 relaxation with a search for a lower electronic state in our DFT code, 5 runs (107 atoms): 62 to 342 s each on 16 vCPUs (AMD EPYC, Intel Xeon).", "r²SCAN+rVV10 spin–orbit single point in our DFT code (108 atoms): 15 s on one H200.", "r²SCAN+rVV10 spin–orbit single point with a search for a lower electronic state in our DFT code (107 atoms): 373 s on 32 vCPUs (Intel Xeon).", "HSE06 search for a lower electronic state in our DFT code, 4 runs (107 atoms): 46 to 143 s each on one H200.", "screened hybrid single point with a search for a lower electronic state in our DFT code, 4 runs (107 atoms): 48 to 154 s each on one H200.", "r²SCAN+rVV10 spin–orbit single point with a search for a lower electronic state in our DFT code, 4 runs (107 atoms): 21 to 62 s each on one H200."]}